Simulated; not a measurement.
{"formula": "BaScV2O8", "space_group": "P-3m1", "property": "relaxed structure and formation energy", "method": {"name": "r²SCAN", "program": "dft", "known_error": "On oxides and halides in our tests, it missed measured formation enthalpies by 0.07 eV per atom and volumes by 1% on average. Its competing phases and elements may have used any of our builds. Put on one zero, their energies agreed within 0.13 meV per atom in nine of ten, but about one magnetic run in fifty ended in another state."}, "notes": ["A learned potential took the relaxation's first steps, and DFT finished it. No distortion of lower symmetry was looked for, except any that an order of spins or orbitals brings, so the crystal may be unstable against one.", "The hull is built from a list of measured and predicted phases of these elements, in the same method. Most of those were relaxed by a learned potential and then loosely by DFT, which in a few left the potential's cell as it was.", "In our tests the cohesive energies of 22 transition metals missed by 0.4 eV per atom on average, and a compound carries its elements' errors in proportion.", "The states at the Fermi level are averaged over about 0.1 eV.", "A label such as O1 counts that element's sites, in the structure's order.", "The formation energy is relative to bcc Ba, hcp Sc (ferromagnetic in r²SCAN, unlike the real metal; the moments lower that metal by about 40 meV per Sc atom), bcc V and O₂ molecules.", "Our list of phases has no other structure of this formula, so none was compared.", "r²SCAN can give a metal moments that are too large, or that the real one lacks, and can choose the wrong order."], "caution": "Some of these results are doubtful; see the notes after them.", "values": {"formation_energy_eV_per_atom": -2.845, "energy_above_hull_meV_per_atom": 123, "cohesive_energy_eV_per_atom": 6.02, "band_gap_eV": 0.0, "states_at_fermi_level_per_eV_per_atom": 0.46, "unenhanced_sommerfeld_coefficient_mJ_per_K2_per_mol_of_atoms": 1.08, "density_g_per_cm3": 3.45, "volume_Å3_per_atom": 16.53, "magnetic_order": "ferromagnetic", "kind_of_order_is_decided_in_this_method": false, "net_moment_μB_per_formula_unit": 1.0, "dimensions_of_bonding": 3, "is_polar": false, "nearest_neighbours_Å": {"V–O": 1.66, "Sc–O": 2.08, "Ba–O": 2.83}, "neighbours": {"Ba": "12 O (6 at 2.83 and 6 at 3.23 Å)", "Sc": "6 O at 2.08 Å [ScO₆ octahedron, angles 83 to 97°]", "V": "4 O (1 at 1.66 and 3 at 1.72 Å) [VO₄ tetrahedron]", "O1": "1 V at 1.66 Å and 3 Ba at 3.23 Å", "O2": "1 V at 1.72 Å, 1 Sc at 2.08 Å (V–O–Sc 158°) and 1 Ba at 2.83 Å"}, "shortest_distances_of_other_pairs_Å": {"Ba–Sc": 3.67, "Ba–V": 3.69, "Sc–V": 3.73}, "lowest_mixture_of_other_formulas": [{"formula": "ScVO4", "space_group": "I4_1/amd", "share_of_atoms": 0.5, "formation_energy_eV_per_atom": -3.138, "structure_is_from": "the Materials Project"}, {"formula": "Ba2V2O7", "space_group": "P-1", "share_of_atoms": 0.458, "formation_energy_eV_per_atom": -3.049, "structure_is_from": "the Materials Project"}, {"formula": "O2", "space_group": "C2/m", "share_of_atoms": 0.042, "formation_energy_eV_per_atom": -0.028, "structure_is_from": "the Materials Project"}], "energy_above_that_mixture_meV_per_atom": 123}, "structure": {"cell": {"a": 5.589, "c": 7.33}, "sites": [["Ba", "1a", 0, 0, 0], ["Sc", "1b", 0, 0, 0.5], ["V", "2d", "1/3", "2/3", 0.2447], ["O", "2d", "1/3", "2/3", 0.0183], ["O", "6i", 0.1647, 0.8353, 0.3183]], "relaxed_in": "r²SCAN", "before_relaxation": {"source": "a calculated one from the Alexandria database", "space_group": "P-3m1", "cell": {"a": 5.681, "c": 7.42}, "sites": [["Ba", "1a", 0, 0, 0], ["Sc", "1b", 0, 0, 0.5], ["V", "2d", "1/3", "2/3", 0.2479], ["O", "2d", "1/3", "2/3", 0.0192], ["O", "6i", 0.164, 0.836, 0.3201]]}}, "notes_on_the_results": {"notes": ["Through its 12 O, Ba shares faces with 2 Sc, and edges with 6 Ba and 6 V. Through its 6 O, Sc shares faces with 2 Ba, and corners with 6 V. Through its 4 O, V shares edges with 3 Ba, and corners with 3 Sc.", "The magnetic order is undecided, since a rougher run with opposed spins, which are slight within the atomic spheres, ended near or below parallel spins and wasn't followed up.", "Its Fermi level lies about 0.4 eV below a gap of about 3.4 eV, with 1 hole between them for every 12 atoms. The crystal's carriers and moments are those of holes in its anions' p bands. A functional without exact exchange spreads such holes too far, and so can a hybrid on the same symmetric structure. A real crystal would probably trap them, on single anions or in bonds between two, and not be a magnetic metal."]}, "run_times": {"relaxation_and_ground_state": ["The learned potential PET-OMat, first guess at the structure, which DFT may not use (12 atoms): 11 s on 4 vCPUs (Intel Xeon).", "r²SCAN single point, 6 runs (12 atoms): from 6 s (48 k-points, spin-polarised) to 22 s (144 k-points, spin-polarised, light settings) on 4 vCPUs (AMD EPYC), summing to 81 s.", "r²SCAN single point, 5 runs (spin-polarised): from 12 s to 22 s (both of those: 24 atoms, 72 k-points, light settings) on 16 vCPUs (AMD EPYC), summing to 81 s.", "r²SCAN relaxation, 2 runs (12 atoms, 240 k-points): 7 s (4 steps) and 12 s (spin-polarised, 6 steps) on 16 vCPUs (AMD EPYC).", "r²SCAN single point with band energies, 2 runs (12 atoms, 525 k-points, spin-polarised): 10 s (bands at 8 k-points) and 17 s (bands at 131 k-points) on 16 vCPUs (AMD EPYC).", "Together these used 40 vCPU-minutes."]}}